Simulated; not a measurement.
{"formula": "VMnRu2", "space_group": "Fm-3m", "property": "orbital make-up of the electronic states", "method": {"name": "r²SCAN, with Löwdin's projections of the states", "program": "our DFT code", "known_error": "In our tests on 61 crystals, our DFT code and VASP agreed within 0.05 eV on a centre and 1 point on a share nine times in ten, but another choice of orbitals often changes a share by 10 to 60% of itself, and typically moves a centre by 0.1 eV, or by 0.3 for an early metal's d and 0.7 for a metal's p."}, "notes": ["Our DFT code projects the states on free atoms' orbitals, made orthogonal by Löwdin's method, and our own script averages over energy, so counts and shares are approximate.", "A shell's centre is the mean energy of the middle 80% of its filled states, over all its element's atoms, and its marks are the means around their 10% and 90% points. Its count includes its share of the bonds, so a formally empty shell has one too.", "Energies are from the Fermi level, and states are counted down to −12 eV, or −17 for V 3d. A shell may have gaps between its marks, so its centre is a mean and needn't be a level. Weight in a distant band can pull a mark far out, and the centre too.", "Densities of states are of both spins, and are converged to about 5%, except beside narrow peaks and in dips. Those at the Fermi level are averaged over about 0.1 eV, so beside a steep edge they take in its tail.", "The rest of the states lies in shells that aren't named, such as most elements' outer s, or in no orbital, as between the atoms. Most metals' empty p shells aren't projected on, so their neighbours' counts and shares take in part of that weight.", "The remaining notes are on the crystal's structure and ground state.", "r²SCAN can give a metal moments that are too large, or that the real one lacks, and can choose the wrong order."], "values": {"filled_shells": {"V 3d": {"electrons_per_atom": 3.8, "centre_eV": -2.48, "lower_mark_eV": -4.6, "upper_mark_eV": -0.6}, "Mn 3d": {"electrons_per_atom": 5.5, "centre_eV": -2.85, "lower_mark_eV": -4.7, "upper_mark_eV": -0.9}, "Ru 4d": {"electrons_per_atom": 7.4, "centre_eV": -2.91, "lower_mark_eV": -4.8, "upper_mark_eV": -0.9}}, "states_at_the_fermi_level_per_eV_per_atom": 0.62, "mean_states_per_eV_per_atom_in_ranges_from_the_fermi_level": {"−1.5 to 0 eV": 1.05, "−0.3 to 0 eV": 0.6, "0 to 0.3 eV": 0.55, "0 to 1.5 eV": 1.18}, "shares_at_the_fermi_level_percent": {"Ru 4d": 57, "V 3d": 19, "Mn 3d": 15, "the rest": 9}, "states_at_the_fermi_level_per_eV_per_atom_of_its_element": {"V 3d": 0.47, "Mn 3d": 0.36, "Ru 4d": 0.71}}, "structure": {"cell": {"a": 5.989}, "sites": [["V", "4a", 0, 0, 0], ["Mn", "4b", 0.5, 0.5, 0.5], ["Ru", "8c", 0.25, 0.25, 0.25]], "relaxed_in": "r²SCAN", "starting_structure": "a calculated one from the Open Quantum Materials Database"}, "ground_state": {"method": "r²SCAN", "program": "our DFT code", "energy_above_hull_meV_per_atom": 0, "magnetic_order": "ferromagnetic"}, "notes_on_the_results": {"notes": ["Within 1.5 eV of the Fermi level the density of states, per eV and atom and averaged over about 0.1 eV, is highest (2.71) at +1.40 eV. Within 1.5 eV of the Fermi level it is lowest (0.27) at +0.60 eV."]}, "run_times": {"this_property": ["Our DFT code, r²SCAN single point with density of states (4 atoms, 10×10×10 k-mesh, 19×19×19 k-mesh for the density of states, spin-polarised): 27 s on 4 vCPUs (AMD EPYC)."]}}